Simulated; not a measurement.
{"formula": "CaV2(PO4)2", "space_group": "C2/c", "property": "magnetic ground state among collinear orders", "method": {"name": "r²SCAN+U (U = 1 eV on V)", "program": "dft", "known_error": "On oxides and halides with a U in our tests, it told rightly whether a magnet has a net moment or is an antiferromagnet in 158 of 184, missed measured ordered moments by 0.3 μB on average, and gave an order to 10 of 11 that really have none. Its competing phases and elements may have used any of our builds. Put on one zero, their energies agreed within 0.13 meV per atom in nine of ten, but about one magnetic run in fifty ended in another state."}, "notes": ["The moments are spins alone, and a site's is that within a sphere whose radius is about 0.4 of its atom's shortest bond.", "A label such as V1 counts that element's sites, in the structure's order.", "In our tests on oxides, the gap in r²SCAN with a U missed measured ones by 0.5 eV on average, and was about as often too wide as too narrow."], "caution": "Some of these results are doubtful; see the notes after them.", "structure": {"cell": {"a": 16.74, "b": 4.966, "c": 17.178, "beta": 116.58}, "sites": [["Ca", "8f", 0.1544, 0.1565, 0.1497], ["V", "4c", 0.25, 0.25, 0], ["V", "4e", 0, 0.1909, 0.25], ["V", "8f", 0.0959, 0.2241, 0.4592], ["P", "8f", 0.0109, 0.2836, 0.6139], ["P", "8f", 0.2234, 0.2208, 0.3678], ["O", "8f", 0.0234, 0.4134, 0.1401], ["O", "8f", 0.0485, 0.1004, 0.6934], ["O", "8f", 0.0646, 0.2199, 0.5633], ["O", "8f", 0.0903, 0.2341, 0.946], ["O", "8f", 0.1269, 0.2364, 0.355], ["O", "8f", 0.2198, 0.0893, 0.5547], ["O", "8f", 0.2321, 0.3189, 0.2883], ["O", "8f", 0.2393, 0.4356, 0.1053]], "relaxed_in": "r²SCAN+U (U = 1 eV on V)", "starting_structure": "a calculated one from the Materials Project"}, "values": {"magnetic_order": "ferrimagnetic", "kind_of_order_is_decided_in_this_method": true, "net_moment_μB_per_formula_unit": 0.0, "site_moments_μB": {"V1": 2.24, "V2": 2.25, "V3": -2.22}, "list_of_orders": [{"order": "spins opposed in all of the V2–V3 pairs at 3.25 Å, all of the V1–V3 pairs at 3.34 Å, all of the V3–V3 pairs at 4.59 Å, none at 4.97 Å and none at 6.50 Å", "energy_meV_per_magnetic_atom": -28}, {"order": "the ground state's order (spins opposed in all of the V2–V3 pairs at 3.25 Å, all of the V1–V3 pairs at 3.34 Å, none of the V3–V3 pairs at 4.59 Å, none at 4.97 Å and none at 6.50 Å)", "energy_meV_per_magnetic_atom": -27}, {"order": "spins opposed in half of the V2–V3 pairs at 3.25 Å, all of the V1–V3 pairs at 3.34 Å, none of the V3–V3 pairs at 4.59 Å, none at 4.97 Å and all at 6.50 Å", "energy_meV_per_magnetic_atom": -22}, {"order": "spins opposed in all of the V2–V3 pairs at 3.25 Å, none of the V1–V3 pairs at 3.34 Å, half of the V3–V3 pairs at 4.59 Å, all at 4.97 Å and none at 6.50 Å", "energy_meV_per_magnetic_atom": -20}, {"order": "parallel spins", "energy_meV_per_magnetic_atom": 0}]}, "ground_state": {"method": "r²SCAN+U", "program": "dft", "energy_above_hull_meV_per_atom": 36}, "notes_on_the_results": {"notes": ["By their coarse meshes of k-points, the list's energies can be several meV off.", "Its opposed V moments are equal, as in an antiferromagnet, and it counts as ferrimagnetic only because no symmetry relates their sites. Spins are opposed in all of the V2–V3 pairs at 3.22 Å and in all of the V1–V3 pairs at 3.33 Å. The pairs that O bridges at over 140° are V–O–V at 4.97 Å (171°), all parallel.", "No state is clearly lower than this one, of those found from 44 collinear starts. The list's distances and energies, per V, are from rougher runs with fewer k-points, on the structure relaxed from parallel spins. With the two compared states relaxed and with the full k-points, this state lies 29 meV per V below parallel spins. The list leaves out further states, from −22 up."]}}